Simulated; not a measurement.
{"formula": "NpS", "space_group": "Fm-3m", "property": "Mössbauer parameters", "of": {"nucleus": "237Np"}, "method": {"name": "r²SCAN", "program": "dft", "known_error": "In our tests its isomer shifts missed 6 measured ones by 6 mm/s on average, of a range of 92."}, "notes": ["The parameters are for atoms at rest. They are calculated with harder PAW data than usual. Velocities are for the γ ray of 59.54 keV. The coupling is eQVzz, for the ground level's tabulated quadrupole moment Q of +3886 mb (Stone, IAEA, INDC(NDS)-0833, 2021).", "The isomer shift is against NpAl₂, from the density at the nucleus by a straight line that is fitted to the measured shifts of 6 sites. So few sites, of which only one is in a metal, make the known error itself unsure. The one of Np(VI) was missed by 16 mm/s when it was left out of the fit. We haven't compared this nucleus's calculated couplings with measured ones.", "Spin–orbit coupling is left out, which can move the gradients at and beside Np. In our tests it moved some heavy elements' by next to nothing, and Bi's in Bi₂Se₃ by over half.", "The gradients are those of the magnetic state, whose order, uneven filling of the orbitals or slight distortion can give a site a gradient or an asymmetry that the structure's symmetry forbids.", "The remaining notes are on the crystal's structure and ground state.", "A partly filled 5f shell has several states in r²SCAN, and a calculation can end in one that is up to 0.1 eV per atom above the lowest, with another gap and another ranking of the magnetic orders. In our tests, r²SCAN's volumes for metals with moments on uranium, plutonium or americium ran from 6% too small to 15% too large.", "The ground state's moments on neptunium are the spins alone, without the orbital moments that spin–orbit coupling brings. The real moments on neptunium, and their order, may be quite different, and in many such metals they vanish.", "DFT can miss strong correlation in the 5f bands of neptunium, so the real states at the Fermi level may be quite different.", "r²SCAN can give a metal moments that are too large, or that the real one lacks, and can choose the wrong order."], "caution": "The crystal's structure or ground state is in some doubt; see the notes after the results.", "structure": {"cell": {"a": 5.663}, "sites": [["Np", "4a", 0, 0, 0], ["S", "4b", 0.5, 0.5, 0.5]], "relaxed_in": "r²SCAN", "starting_structure": "a calculated one from the Materials Project"}, "values": {"sites": {"Np": {"isomer_shift_mm_per_s": 28, "quadrupole_coupling_mm_per_s": null}}}, "ground_state": {"method": "r²SCAN", "program": "dft", "energy_above_hull_meV_per_atom": 43, "magnetic_order": "ferromagnetic", "kind_of_order_is_decided_in_this_method": false}, "notes_on_the_results": {"notes": ["At Np the calculation gives a quadrupole coupling eQVzz of +0.54 mm/s, from Vzz = +0.27 along ⟨111⟩ and η = 0 (a coarser mesh of k-points changes it by 0.03 mm/s), with Vzz in 10²¹ V/m².", "No quadrupole coupling is given as a value, since the f shell may be partly filled, and this calculation can't be relied on for which of its orbitals are filled.", "No hyperfine field is given, since at Np it usually comes mostly from the 5f electrons' orbital moment, which needs spin–orbit coupling.", "The structure's symmetry would allow no gradient at Np, but the calculated crystal lies slightly off that symmetry, by too little to be shown.", "The remaining notes are on the crystal's structure and ground state.", "The crystal lies 43 meV per atom above another structure of this formula, one from the Materials Project in space group Fm-3m, which starts out like this one and relaxes to a lower minimum.", "The magnetic order is undecided, since the states that were compared may fill their orbitals differently.", "An earlier run with moments ended about 43 meV per atom below the ground state that is given, in a state of the electrons that the final runs didn't find again. So the crystal's energy is probably too high by about that, and the differences between its magnetic orders are in doubt.", "A distortion to a lower symmetry strains the crystal by up to 1.1%, which is averaged out in the structure that is given.", "Spin–orbit coupling takes the ground state's density of states at the Fermi level from 0.80 to 1.07 per eV per atom. So large a change may come from a sharp peak, and is then unreliable."]}, "run_times": {"this_property": ["r²SCAN single point with electric field gradients (2 atoms, 28×28×28 k-mesh, spin-polarised, 800 eV cutoff): 3.4 min on 16 vCPUs (AMD EPYC).", "r²SCAN single point with electric field gradients (2 atoms, 21×21×21 k-mesh, spin-polarised, 800 eV cutoff): 5.0 min on 4 vCPUs (AMD EPYC).", "Together these used 74 vCPU-minutes."]}}